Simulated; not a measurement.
{"material": "A free film of monoclinic (P2₁/c) ZrO2 with (-111) faces, 5 layers of cations thick, at its crystal's own lattice, with 3 × (NH3 taken up) on each face of the cell", "series": ["A free film of monoclinic (P2₁/c) ZrO2 with (-111) faces, 5 layers of cations thick, at its crystal's own lattice, with both faces ended alike. What changes is the ending.", "A free film of a compound in the phase monoclinic (P2₁/c) with (-111) faces, 5 layers of cations thick, at its crystal's own lattice, with 3 × (NH3 taken up) on each face of the cell. What changes is the compound.", "A free film of monoclinic (P2₁/c) ZrO2 with (-111) faces, 5 layers of cations thick, at its crystal's own lattice, with n × (NH3 taken up) on each face of the cell. What changes is the number n.", "A free film of ZrO2 with faces that come from the fluorite cube's {111}, 5 layers of cations thick, at its crystal's own lattice, with 3 × (NH3 taken up) on each face of the cell. What changes is the phase and its face."], "method": "Plane-wave PAW DFT in VASP 6.6.1, with static nuclei and a 600 eV cutoff, on a neutral periodic film of Zr20O40H18N6 with 14 Å of vacuum and a dipole correction. It was cut from the crystal's r²SCAN+rVV10 structure (indexed on a cell of 5.130, 5.234 and 5.291 Å at 90.0°, 99.1° and 90.0°), with a face of 6.760 × 7.328 Å at 63.6°. Energies are on a 1×2 k-mesh that is shifted off Γ. Levels are on a 2×2 one with Γ, which can miss a band's edge, and so are HSE06's energies, as differences from r²SCAN+rVV10's. One-shot HSE06 is HSE06's energy and levels on r²SCAN+rVV10's orbitals, without self-consistency. There is no vibrational energy, substrate or electrode. The learned potential PET-MAD, with an electrostatic term of ours, relaxed 723 arrangements of a face on 1 cut of the crystal, with the inside held, and then 48 whole films. With its steps, r²SCAN+rVV10 relaxed 3 structures, and this is the lowest that keeps the phase. The others ended +0.05 and +0.05 eV from it. No larger cell was searched, and no other phase unless the film fell into it. Every atom was free, with no symmetry. The other functionals' values are single points on that structure and on its crystal's. By our own marks, a film keeps its phase if at most a twentieth of its middle layers' bonds break, as few are new, and as vectors they lie within 0.42 Å of the crystal's on average. A bond that moves by over 1.2 Å counts as broken.", "known_errors": ["r²SCAN+rVV10's adsorption energies of water, with no vibrations, against 10 heats measured on oxides' powders: 39% off on average (our mark is 25%), and 10 are too large in size; the changes between them are 59% off (mark 50%), and 26 of 33 go the right way. This missed our marks.", "r²SCAN+rVV10's adsorption energies of water and ammonia, with no vibrations, against 6 from thermal desorption off single faces of TiO2 and MgO: 24% off on average (our mark is 25%), and 5 are too large in size; the changes between them are 40% off (mark 50%), and 6 of 6 go the right way. This met our marks.", "r²SCAN+rVV10's surface energies with water, against 7 measured on powders: 62% off on average (our mark is 25%), and 0 are too large in size; the changes between them are 92% off (mark 50%), and 13 of 17 go the right way. This missed our marks.", "The crystals' ionisation energies in HSE06, one-shot or self-consistent, against 9 from photoemission on oxides and GaN: 7% off on average (our mark is 10%), and 3 are too large in size; the changes between them are 71% off (mark 50%), and 24 of 27 go the right way. This missed our marks.", "A search with twice the effort, from another seed, found a lower form, by over 0.02 J/m², in 3 of 34 films with an ending or moved ions that keep their phase. The largest gain was 0.09 J/m², or 8% of their mean surface energy.", "The records give the forms so found, but a film with no such start may have missed as much.", "With hydrogen on the faces, the levels depend on which of several nearly tied arrangements is lowest. In 33 of our first 94 watered films with several forms, those within 0.1 eV of each other differed by over 0.5 eV in the vacuum's step, and by up to 1.9 eV, or 30% of an ionisation energy.", "In PBEsol, Quantum ESPRESSO's energies for each area differ from VASP's by 1.1% on average, in 82 of our bare films.", "On average over the 319 of our bare ZrO2 films that had both, one-shot HSE06 differs from self-consistent HSE06 by 0.2% in the energy for each area, +0.05 eV (+0.6%) in the ionisation energy and +0.12 eV (+2.4%) in the gap."], "thickness_at_the_crystal's_density_nm": 1.58, "r²SCAN+rVV10_phase": "Of the 50 bonds that its middle has as cut, it has broken 0, and it has made 0 new. As vectors they lie 0.05 Å from the crystal's. The coordination there is 6.7. So it keeps its phase.", "energies": {"about": "The film's energy over that of its crystal and the gases, for the area of its two faces, so it's their mean. The cell takes up 6 NH3, as free molecules at 0 K.", "surface_energy_J_per_m2": {"r²SCAN+rVV10": 0.276, "r²SCAN": 0.237, "PBEsol": 0.173, "LDA": -0.001, "one-shot HSE06": 0.285, "spread_as_percent_of_the_main_value": 104}, "the_compound's_usual_phase": "monoclinic (P2₁/c)", "the_film's_energy_over_that_phase's_crystal_and_the_gases_meV_per_cation": {"r²SCAN+rVV10": 76.6, "r²SCAN": 65.8, "PBEsol": 48.0, "LDA": -0.1, "one-shot HSE06": 78.8}, "coverage": "6.76 × (NH3 taken up) per nm²", "energy_of_the_change_from_the_bare_film_eV": {"for": "each (NH3 taken up)", "r²SCAN+rVV10": -1.003, "r²SCAN": -0.833, "PBEsol": -0.839, "LDA": -1.195, "one-shot HSE06": -0.701, "methods_agree_on_the_sign": "yes"}}, "r²SCAN+rVV10_stress": {"about": "The film's stress beyond its crystal's, as the mean of its two faces. It's positive where a face would shrink, and x is along the cell's first axis.", "surface_stress_N_per_m": {"xx": 0.73, "yy": 0.52, "xy": -0.15}}, "levels_eV": {"the_top's_vacuum_over_the_bottom's": {"r²SCAN+rVV10": 0.0, "r²SCAN": 0.0, "PBEsol": 0.0, "LDA": 0.0}, "about_the_edges": "Against the vacuum beside each face. The film's own edges are its last filled and first empty levels, wherever in the film they lie. The crystal's edges are those of the bulk, placed by the mean potential at the middle layers' cations, so they leave out surface states and confinement.", "the_film's_own_edges": {"r²SCAN+rVV10": {"top": {"ionisation_energy": 4.52, "electron_affinity": 0.73}, "bottom": {"ionisation_energy": 4.52, "electron_affinity": 0.73}, "gap": 3.8}, "one-shot HSE06": {"top": {"ionisation_energy": 5.23, "electron_affinity": 0.76}, "bottom": {"ionisation_energy": 5.23, "electron_affinity": 0.76}, "gap": 4.47}}, "the_crystal's_edges": {"r²SCAN+rVV10": {"top": {"ionisation_energy": 4.62, "electron_affinity": 0.48}, "bottom": {"ionisation_energy": 4.62, "electron_affinity": 0.48}, "gap": 4.15}, "one-shot HSE06": {"top": {"ionisation_energy": 5.35, "electron_affinity": 0.04}, "bottom": {"ionisation_energy": 5.35, "electron_affinity": 0.04}, "gap": 5.31}}, "change_in_the_crystal's_ionisation_energy_from_the_bare_film_as_the_faces'_mean": {"r²SCAN+rVV10": -2.54, "one-shot HSE06": -2.54, "methods_agree_on_the_sign": "yes"}}, "r²SCAN+rVV10_structure": {"about": "Coordinations are Hoppe's effective ones, with their weighted bond lengths. An anion's charge is Bader's, with its hydrogens'. A face's anions are those down to 1.2 Å under its outer layer of cations.", "space_group_within_0.05_A": "P-1", "its_cut_leaves_two_like_faces": true, "the_crystal": {"coordination": 6.7, "bond_A": 2.143, "bader_charge_e": 2.68, "anions": ["4 O on 3 cations at 2.10 Å, -1.31 e", "4 O on 4 cations at 2.21 Å, -1.36 e"]}, "layers_of_cations_from_the_top": {"coordination": [6.6, 6.7, 6.7, 6.7, 6.6], "bond_A": [2.157, 2.142, 2.141, 2.142, 2.157], "bader_charge_e": [2.66, 2.67, 2.68, 2.67, 2.66]}, "spacings_between_them_A": [3.169, 3.173, 3.173, 3.169], "their_changes_from_the_crystal's_percent": [0.3, 0.4, 0.4, 0.3], "each_face's_anions_and_any_foreign_ones_inside": {"top": ["1 NH2 on 2 cations at 2.29 Å, -0.64 e", "2 NH3 on 1 cation at 2.46 Å, +0.03 e", "4 O on 3 cations at 2.13 Å, -1.32 e", "2 O on 4 cations at 2.19 Å, -1.36 e", "1 OH on 1 cation at 2.15 Å, -0.73 e"], "bottom": ["1 NH2 on 2 cations at 2.29 Å, -0.64 e", "2 NH3 on 1 cation at 2.46 Å, +0.03 e", "4 O on 3 cations at 2.13 Å, -1.32 e", "2 O on 4 cations at 2.19 Å, -1.36 e", "1 OH on 1 cation at 2.15 Å, -0.73 e"]}, "cell_A": [[6.76, 0.0, 0.0], [3.255, 6.566, 0.0], [0.0, 0.0, 33.4]], "fractional_positions": {"H": "0.5356 0.1470 0.7897; 0.0917 0.5720 0.7844; 0.9636 0.8192 0.7768; 0.2798 0.2147 0.7741; 0.4691 0.9753 0.7683; 0.8340 0.6804 0.7673; 0.4332 0.6569 0.7613; 0.8843 0.1246 0.7525; 0.7375 0.3728 0.7470; 0.9775 0.5220 0.2529; 0.8311 0.7703 0.2474; 0.2816 0.2381 0.2387; 0.8806 0.2146 0.2326; 0.2454 0.9198 0.2317; 0.4351 0.6807 0.2258; 0.7504 0.0764 0.2229; 0.6224 0.3239 0.2157; 0.1792 0.7477 0.2103", "N": "0.4419 0.1261 0.7682; 0.9851 0.6821 0.7661; 0.7861 0.2353 0.7333; 0.9292 0.6594 0.2666; 0.7293 0.2130 0.2338; 0.2731 0.7688 0.2317", "O": "0.5207 0.7228 0.7524; 0.1521 0.3486 0.7112; 0.7101 0.8787 0.7038; 0.3973 0.5171 0.6970; 0.1261 0.8974 0.6948; 0.7980 0.5346 0.6691; 0.3541 0.0588 0.6626; 0.7201 0.1824 0.6532; 0.0874 0.6129 0.6325; 0.4523 0.7181 0.6213; 0.0130 0.2409 0.6145; 0.6931 0.8887 0.5992; 0.4163 0.2671 0.5906; 0.0988 0.9130 0.5746; 0.6584 0.4358 0.5691; 0.0205 0.5518 0.5580; 0.3941 0.9708 0.5369; 0.7534 0.0899 0.5258; 0.3147 0.6109 0.5203; 0.9958 0.2585 0.5051; 0.7199 0.6354 0.4948; 0.4010 0.2831 0.4796; 0.9622 0.8041 0.4741; 0.3214 0.9232 0.4630; 0.6950 0.3424 0.4419; 0.0571 0.4583 0.4309; 0.6167 0.9812 0.4253; 0.2992 0.6272 0.4093; 0.0224 0.0057 0.4008; 0.7025 0.6535 0.3854; 0.2632 0.1763 0.3785; 0.6282 0.2813 0.3674; 0.9953 0.7121 0.3467; 0.3614 0.8356 0.3373; 0.9174 0.3599 0.3308; 0.5892 0.9972 0.3051; 0.3181 0.3774 0.3029; 0.0052 0.0159 0.2961; 0.5634 0.5460 0.2887; 0.1942 0.1720 0.2476", "Zr": "0.5064 0.2055 0.6997; 0.0355 0.6549 0.6925; 0.4848 0.7549 0.6884; 0.0042 0.2022 0.6787; 0.8123 0.5795 0.6054; 0.3394 0.0246 0.5970; 0.7713 0.1293 0.5927; 0.2980 0.5763 0.5847; 0.1148 0.9489 0.5103; 0.6407 0.3960 0.5022; 0.0752 0.4979 0.4977; 0.6006 0.9452 0.4896; 0.4176 0.3179 0.4152; 0.9443 0.7649 0.4072; 0.3761 0.8699 0.4029; 0.9031 0.3149 0.3945; 0.7112 0.6925 0.3212; 0.2306 0.1396 0.3115; 0.6799 0.2396 0.3074; 0.2091 0.6890 0.3002"}}, "run_times": ["a crystal's r²SCAN+rVV10 relaxation in VASP, with steps from PET-MAD (12 atoms): 274 s on 16 vCPUs (AMD EPYC).", "a search of the faces with the learned potential PET-MAD, 5 runs (60 to 84 atoms): 151 to 766 s each on 16 vCPUs (AMD EPYC, Intel Xeon).", "a film's r²SCAN+rVV10 relaxation in VASP, with steps from PET-MAD, 5 runs (60 to 84 atoms): 602 to 2,286 s each on 16 vCPUs (AMD EPYC).", "relaxations with the learned potential PET-MAD, 2 runs (60 to 84 atoms): 37 to 57 s each on 8 vCPUs (AMD EPYC, Intel Xeon).", "a film's single points in VASP, in r²SCAN+rVV10, r²SCAN, PBEsol and the LDA, with Bader's charges by critic2, 2 runs (60 to 84 atoms): 1,135 to 1,512 s each on 16 vCPUs (AMD EPYC).", "a film's one-shot HSE06 single point in VASP, after one in r²SCAN+rVV10 (84 atoms): 1,397 s on 32 vCPUs (AMD EPYC).", "a crystal's single points in VASP, in r²SCAN+rVV10, r²SCAN, PBEsol and the LDA, with Bader's charges by critic2 (12 atoms): 253 s on 8 vCPUs (AMD EPYC).", "a crystal's one-shot HSE06 single point in VASP, after one in r²SCAN+rVV10, 2 runs (12 atoms): 197 to 276 s each on 8 vCPUs (AMD EPYC).", "a crystal's single points in VASP, in r²SCAN+rVV10, r²SCAN, PBEsol and the LDA, with Bader's charges by critic2 (12 atoms): 179 s on 16 vCPUs (AMD EPYC).", "a film's one-shot HSE06 single point in VASP, after one in r²SCAN+rVV10 (60 atoms): 1,290 s on 16 vCPUs (AMD EPYC).", "a molecule's r²SCAN+rVV10 relaxation in VASP, and its single points in the other functionals (4 atoms): 344 s on 16 vCPUs (Intel Xeon)."]}